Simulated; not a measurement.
{"formula": "Y2ZnBi4", "space_group": "P-4m2", "property": "electric field gradients and quadrupole couplings", "method": {"name": "r²SCAN+rVV10", "program": "dft", "known_error": "In our tests on 74 crystals, 83 quadrupole couplings of various elements lay typically 10% from the measured ones, and within 25% four times in five, though small ones can be far off."}, "notes": ["The gradients are for atoms at rest. Vzz is the tensor's principal value of largest size. A coupling is the size of eQVzz/h, for the isotope's tabulated quadrupole moment Q (Stone, IAEA, INDC(NDS)-0833, 2021, and for Bi arXiv:2503.19488). A site's number counts its element's sites in the structure's order. The gradients are calculated with harder PAW data than usual, which can change the gradients at elements other than Bi by about a tenth.", "Spin–orbit coupling is left out, which can move the gradients at and beside Bi. In our tests it moved some heavy elements' by next to nothing, and Bi's in Bi₂Se₃ by over half."], "caution": "Some of these results are doubtful; see the notes after them.", "structure": {"cell": {"a": 4.481, "c": 9.77}, "sites": [["Y", "2g", 0, 0.5, 0.2434], ["Zn", "1a", 0, 0, 0], ["Bi", "1c", 0.5, 0.5, 0.5], ["Bi", "1d", 0, 0, 0.5], ["Bi", "2g", 0, 0.5, 0.8396]], "relaxed_in": "r²SCAN+rVV10", "starting_structure": "a guess, made by putting other elements into another crystal's structure, and relaxing or resizing it with learned potentials"}, "values": {"sites": {"Y": {"Vzz_1e21_V_per_m2": -0.92, "asymmetry": 0.52}, "Zn": {"Vzz_1e21_V_per_m2": 1.7, "asymmetry": 0.0, "isotope": "67Zn", "quadrupole_coupling_size_MHz": 5.03, "highest_NQR_line_MHz": 1.51}, "Bi1": {"Vzz_1e21_V_per_m2": -71.5, "asymmetry": 0.0, "Vzz_axis": "along c", "isotope": "209Bi", "quadrupole_coupling_size_MHz": 730, "highest_NQR_line_MHz": 122}, "Bi2": {"Vzz_1e21_V_per_m2": -64.2, "asymmetry": 0.0, "Vzz_axis": "along c", "isotope": "209Bi", "quadrupole_coupling_size_MHz": 655, "highest_NQR_line_MHz": 109}, "Bi3": {"Vzz_1e21_V_per_m2": -49.1, "asymmetry": 0.6, "Vzz_axis": "at right angles to c", "isotope": "209Bi", "quadrupole_coupling_size_MHz": 501, "highest_NQR_line_MHz": 80.9}}}, "ground_state": {"method": "r²SCAN+rVV10", "program": "dft", "energy_above_hull_meV_per_atom": 69, "magnetic_order": "none"}, "notes_on_the_results": {"notes": ["By Löwdin's projections, Bi1's p orbital along the axis of Vzz holds 1.35 electrons, and the two across it 1.00 each on average; Bi2's p orbital along the axis of Vzz holds 1.35 electrons, and the two across it 1.01 each on average; Bi3's p orbital along the axis of Vzz holds 1.39 electrons, and the two across it 1.27 each on average. These counts move charge from anions to cations, so they compare only between sites with like neighbours, and to about 0.03 electron. In our tests such counts followed large changes of a gradient, but not always those of about 10%.", "At Y and Zn, a coarser mesh of k-points may change the gradient by up to a quarter, or by 0.04 × 10²¹ V/m² where it is small."]}, "run_times": {"this_property": ["r²SCAN+rVV10 single point with electric field gradients, 2 runs (7 atoms, 800 eV cutoff): 32 s (968 k-points) and 62 s (1,944 k-points) on 16 vCPUs (AMD EPYC).", "r²SCAN+rVV10 single point (7 atoms, 432 k-points): 28 s on 4 vCPUs (AMD EPYC).", "Together these used 27 vCPU-minutes."]}}